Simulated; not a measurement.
{"formula": "BiFeO3", "space_group": "Pnma", "property": "surface energy and band edges", "of": {"face": "(1 1 0)", "termination": "Bi, with half a plane of O at 0.20 Å, O at 0.35 Å and O at 0.67 Å beneath it as cut"}, "method": {"name": "r²SCAN+U (U = 2.5 eV on Fe) on a slab, with HSE06 for the band edges that are marked so", "program": "dft", "known_error": "Magnets with a gap are untested, and on ten faces of other crystals ionisation energies were on average 0.8 eV too low in r²SCAN and 0.4 eV off in HSE06, and up to 1.7 and 1.1 too low. No slab in those tests had a U."}, "notes": ["The slab was started in the crystal's magnetic order, and no other was tried at the face.", "The band edges are the crystal's own, and leave out the face's states in the gap.", "The moments are sizes, for each element's outermost atoms, however deep those lie. Each is within a sphere whose radius is about 0.4 of its atom's shortest bond, so a change in that bond at the face changes the value by that alone.", "The cut isn't flat, but goes round some atoms.", "The cut breaks 19.1 Bi–O (2.46 to 2.70 Å) and 11.4 Fe–O (2.03 to 2.04 Å) bonds per nm², for the two new faces together.", "With a U, the d or f electrons at a face may have several states, and no other was sought.", "The slab is bare and stoichiometric. A learned potential (PET-OMat) chose its cut and starting positions, from which r²SCAN+U relaxed it, with its middle held. A reconstruction may have been missed.", "The remaining notes are on the crystal's structure and ground state.", "A real form can lie above another if it is made at high pressure or temperature. DFT can also misrank two forms, as r²SCAN puts rutile above anatase, and hcp Co above bcc.", "In our tests on oxides, the gap in r²SCAN with a U missed measured ones by 0.5 eV on average, and was about as often too wide as too narrow.", "With spin–orbit coupling a gap in r²SCAN+U is usually too narrow, so it needn't be nearer the real one than the gap without.", "r²SCAN+U can choose the wrong magnetic order, or give one to a crystal that really has none."], "structure": {"cell": {"a": 5.664, "b": 7.81, "c": 5.436}, "sites": [["Bi", "4c", 0.0484, 0.25, 0.4916], ["Fe", "4a", 0, 0, 0], ["O", "4c", 0.4719, 0.25, 0.5961], ["O", "8d", 0.1989, 0.5461, 0.6945]], "relaxed_in": "r²SCAN+U (U = 2.5 eV on Fe)", "starting_structure": "a calculated one from the Materials Project", "slab": {"atoms": 100, "thickness_A": 22.9, "surface_cell": {"a": 5.44, "b": 9.65, "gamma": 90.0}}}, "values": {"surface_energy_J_per_m2": 0.9, "ionisation_energy_eV": 5.55, "electron_affinity_eV": 3.34, "ionisation_energy_hse06_eV": 5.98, "electron_affinity_hse06_eV": 3.05, "gap_at_face_eV": 2.01, "empty_surface_states_below_conduction_bottom_eV": 0.2, "tensile_surface_stress_averaged_over_directions_N_per_m": 0.0, "outer_atoms_move_out_from_slab_middle_A": {"Bi": -0.01}, "moment_within_spheres_of_topmost_atoms_μB": {"Fe": 3.7}, "their_moment_within_spheres_in_the_crystal_μB": {"Fe": 3.95}}, "ground_state": {"method": "r²SCAN+U", "program": "dft", "energy_above_hull_meV_per_atom": 23, "magnetic_order": "antiferromagnetic"}, "notes_on_the_results": {"notes": ["The values leave out spin–orbit coupling, which takes the crystal's gap from 2.21 to 2.06 eV, and can move both band edges.", "The remaining notes are on the crystal's structure and ground state.", "Another structure of this formula, a measured one (COD 2102909) in space group R3c, lies 19 meV per atom below the crystal."]}, "run_times": {"this_property": ["The learned potential PET-OMat, first guess at the structure, which DFT may not use (20 atoms): 10 s on 4 vCPUs (AMD EPYC).", "The learned potential PET-OMat, screening and relaxations of candidate slabs, 3 runs (at most 96 atoms): from 95 s (1 face) to 4.3 min (12 faces) on 16 vCPUs, summing to 7.5 min.", "r²SCAN+U relaxation in a fixed cell, 6 runs (spin-polarised, cell with vacuum): from 43 s (40 atoms, 9 k-points, 8 steps) to 2.7 min (100 atoms, 6 k-points, 7 steps) on 16 vCPUs (AMD EPYC), summing to 8.2 min.", "r²SCAN+U single point, 15 runs (spin-polarised): from 10 s (20 atoms, 60 k-points) to 14 min (60 atoms, 100 k-points, cell with vacuum) on 16 vCPUs (AMD EPYC), summing to 27 min.", "r²SCAN+U single point with band energies, 3 runs (spin-polarised, cell with vacuum): from 2.4 min (60 atoms, 16 k-points, bands at 28 k-points) to 6.4 min (100 atoms, 12 k-points, bands at 22 k-points) on 16 vCPUs (AMD EPYC), summing to 11 min.", "r²SCAN+U single point with band energies (20 atoms, 36 k-points, bands at 1 k-point, spin-polarised): 23 s on 4 vCPUs (AMD EPYC).", "HSE06 single point with band energies (20 atoms, 36 k-points, bands at 7 k-points, spin-polarised): 53 s on 16 vCPUs (AMD EPYC).", "HSE06 single point, 3 runs (spin-polarised, cell with vacuum): from 2.5 min (40 atoms, 9 k-points) to 4.5 min (60 atoms, 6 k-points) on 16 vCPUs (AMD EPYC), summing to 9.6 min.", "Together these used 17 vCPU-hours.", "These runs were for 4 cuts of its faces together."]}}